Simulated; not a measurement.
{"material": "amorphous SiO₂/largely crystalline HfO₂ with an oxide layer of 75% Ga and 25% Nd", "family": "dipole layers between amorphous silica and largely crystalline hafnia", "design": {"dopant": "Ga", "codopant": "Nd", "share": 25}, "added_cations_1e14_per_cm2": {"Ga": 5.44, "Nd": 1.81}, "method": "Learned potentials made this structure. NEP89 quenched the two films, and PET-MAD relaxed them, and then, with every mass set to 25 u, melted the middle of the stack at 5000 K, held it at 3200 K for 4.5 ps, cooled it to 1400 K in 9 ps and then to 100 K, and relaxed it. r²SCAN in our DFT code at 500 eV (PAW, Γ point, dipole correction) then relaxed it for up to 12 steps, towards 0.12 eV/Å. Atoms tagged 0 stayed where the potentials put them, and those tagged 2 moved as one body. The undoped stacks' and crystalline oxides' values were calculated beforehand in our DFT code, with the same PAW files. A threshold shift is the vacuum step of a blank, which is the same stack with a layer of HfO₂, less this stack's. The learned potential is poor for open 4f shells, so it melted La in place of Nd, and only the DFT relaxation tells the two apart. There Nd is trivalent, with its 4f electrons held in the core, so their levels are left out of the gap.", "check_against_measurements": "This method missed its check: for six elements, differences between mean shifts were 0.32 V off, where 0.25 was allowed and predicting no change gives 0.44. That supports a large change's direction, and not its size. The other quantities are unchecked. No measured shift was compared for Ga. No measured shift was compared for Nd.", "limits": "There is no silicon channel, gate metal or fixed charge, and the layer was put at the interface by hand. The potentials have no explicit long-range electrostatics. PET-MAD's energies favour large dipoles more than r²SCAN's do, so it probably exaggerates differences between layers. The slab's free faces can set its gap. The melt's height is fixed by an assumed volume for each oxide, which the added thickness mostly repeats.", "note": "This is one small glass. Its step scatters from glass to glass by 0.6 to 1.2 V, depending on the layer, so only the mean of many is a prediction. A state's shares are as our DFT code divides it among the atoms, and another division would give other shares.", "caution": "Some of these results are doubtful; see the notes after them.", "zero_of_the_shifts": "The blank only adds HfO₂ to HfO₂, which should shift nothing, yet its vacuum step lies 0.26 ± 0.05 V from that of the stack with no layer, for an unknown cause. So the zero of these shifts is unsure by about that much, and those from the blank were mostly more negative than the measured ones. This layer's mean shift is negative from the blank and positive from the stack with no layer, so the calculation doesn't show which way it moves a threshold.", "threshold_shift_of_all_cells_V": {"mean": -0.177, "standard_error": 0.075, "cells": 128, "mean_from_the_stack_with_no_layer": 0.088}, "r2SCAN": {"vacuum_step_hafnia_less_silica_eV": -1.017, "slab_gap_eV": 4.263, "highest_filled_state_shares": {"O": 0.96, "Si": 0.0, "Hf": 0.04, "Ga": 0.0, "Nd": 0.0}, "lowest_empty_state_shares": {"O": 0.6, "Si": 0.06, "Hf": 0.06, "Ga": 0.25, "Nd": 0.04}, "threshold_shift_V": -0.812, "largest_force_left_eV_per_angstrom": 0.047, "dopants": {"Ga": {"effective_coordination_number": 4.03, "oxygen_bond_angstrom": 1.862, "share_of_its_oxygens_on_Si": 0.68, "share_of_its_oxygens_on_Hf": 0.36}, "Nd": {"effective_coordination_number": 7.23, "oxygen_bond_angstrom": 2.501, "share_of_its_oxygens_on_Si": 0.64, "share_of_its_oxygens_on_Hf": 0.36}}, "Si_O_Si_bridges": 38, "oxygens_on_one_Si": 20, "O_O_bonds": 0}, "structure_from_the_learned_potentials": {"cell_angstrom": [10.5, 10.5, 29.0], "elements": "O O Si O O Si O O O O Si Si O Si O O Si Si Si O Si O O O Si Si O O O O Si Si O O O O Si O O O O O Si O Si Si O Si O O O O Si O O O O O O O O Si O Si Si Si O O Si O O O O O Hf O O O O O O Hf Hf Hf Hf O Hf Hf O O O O O O O Hf O Hf O O O O O O Hf O Hf Hf O O Hf O Hf O O O O O Hf Hf Hf O O Hf O O O Hf O O O Hf Hf O O Hf O O O O Hf Hf O O O O Ga Nd O O Ga Ga O O O Ga Ga O O O O O Ga Nd", "tags": "10011100110111100111001010010100011010000001010000110001011001111111010121122121211112211111222221211221122211222122111111112222111221221211222211111111111111111111", "positions_angstrom": [[8.132, 3.299, 13.246], [4.109, 6.675, 7.503], [1.584, 4.051, 8.026], [4.47, 7.946, 17.617], [10.443, 4.441, 11.844], [1.574, 1.423, 11.664], [2.352, 7.379, 5.75], [8.678, 5.124, 7.644], [4.259, 3.62, 10.231], [9.088, 3.602, 9.766], [1.629, 8.667, 6.471], [8.406, 1.715, 13.463], [0.47, 5.185, 14.152], [2.282, 8.456, 9.598], [5.366, 6.896, 14.311], [1.655, 8.47, 8.097], [7.398, 9.168, 8.559], [3.495, 6.588, 11.532], [7.829, 9.795, 11.697], [5.216, 1.127, 10.242], [3.836, 0.393, 6.328], [2.869, 3.189, 7.558], [3.373, 4.132, 14.43], [0.127, 3.354, 7.862], [7.725, 4.842, 16.917], [7.943, 5.652, 6.28], [7.91, 9.407, 5.459], [9.16, 9.098, 12.185], [6.96, 10.434, 7.639], [5.032, 5.956, 11.341], [5.672, 6.67, 7.923], [6.789, 10.482, 6.018], [5.194, 10.15, 5.778], [3.576, 9.448, 9.742], [2.585, 5.441, 12.08], [5.534, 3.272, 6.685], [1.008, 6.721, 14.617], [0.074, 8.82, 5.983], [6.182, 8.06, 8.619], [6.534, 6.389, 6.592], [7.602, 4.289, 5.407], [2.514, 9.981, 6.076], [3.943, 3.288, 6.329], [2.96, 7.054, 10.08], [9.007, 8.393, 6.185], [3.849, 7.576, 14.245], [3.984, 0.674, 7.934], [2.973, 6.073, 6.497], [8.116, 2.613, 7.31], [3.692, 1.853, 5.574], [2.693, 1.221, 10.493], [0.285, 1.989, 10.861], [9.042, 3.619, 8.158], [3.614, 4.779, 5.675], [7.008, 1.477, 5.374], [1.381, 4.172, 9.676], [8.846, 6.849, 5.632], [1.904, 2.483, 12.85], [2.631, 6.667, 14.847], [8.65, 8.45, 7.784], [5.913, 5.393, 8.891], [3.842, 0.519, 9.552], [6.606, 9.087, 12.582], [0.066, 3.575, 10.494], [5.245, 2.547, 11.047], [5.426, 4.784, 10.281], [1.049, 8.837, 10.516], [5.076, 2.346, 12.631], [7.038, 2.917, 6.144], [7.653, 9.661, 10.077], [1.665, 5.462, 7.248], [7.8, 0.884, 12.168], [0.492, 5.947, 23.62], [1.222, 4.128, 18.863], [3.053, 4.226, 19.477], [8.132, 7.688, 21.611], [5.412, 0.693, 21.806], [3.084, 1.104, 14.91], [8.176, 2.436, 23.565], [3.754, 3.668, 17.677], [0.486, 2.447, 23.625], [5.113, 7.67, 19.396], [0.19, 9.952, 18.079], [3.262, 2.871, 15.871], [7.776, 4.45, 19.61], [0.485, 9.449, 23.626], [6.884, 4.187, 23.192], [8.292, 7.666, 19.375], [9.224, 0.991, 17.72], [3.974, 0.616, 17.705], [6.755, 8.861, 19.328], [1.143, 2.481, 16.208], [8.132, 4.185, 21.607], [8.176, 9.433, 23.571], [5.411, 4.192, 21.802], [1.634, 7.698, 23.197], [0.162, 0.695, 21.809], [2.923, 0.329, 19.438], [2.882, 7.704, 21.61], [3.988, 2.379, 19.844], [8.924, 4.043, 17.745], [8.132, 0.684, 21.613], [5.411, 7.696, 21.804], [9.342, 2.489, 19.893], [1.079, 0.913, 14.75], [0.159, 7.697, 21.81], [4.296, 2.443, 22.092], [6.882, 7.688, 23.195], [6.76, 2.545, 19.675], [9.924, 1.516, 13.878], [1.632, 0.697, 23.2], [8.181, 5.932, 23.566], [9.547, 2.442, 22.094], [6.482, 4.252, 17.816], [5.735, 2.441, 23.62], [2.928, 9.449, 23.57], [1.868, 9.282, 18.772], [1.135, 1.212, 18.808], [0.069, 2.776, 18.055], [7.771, 10.335, 16.323], [5.429, 2.364, 18.029], [5.934, 9.892, 15.905], [9.252, 5.884, 19.976], [8.042, 0.932, 19.49], [2.883, 4.195, 21.606], [2.933, 5.948, 23.561], [2.93, 2.45, 23.568], [9.549, 5.941, 22.093], [0.484, 10.131, 16.086], [0.232, 6.974, 16.006], [6.734, 6.239, 19.661], [9.545, 9.444, 22.097], [6.881, 0.688, 23.197], [4.25, 9.431, 20.043], [5.739, 5.941, 23.616], [4.3, 5.944, 22.088], [7.565, 1.069, 14.738], [0.161, 4.192, 21.808], [4.046, 5.908, 19.92], [8.96, 8.806, 17.529], [1.637, 4.195, 23.195], [4.295, 9.445, 22.095], [5.734, 9.44, 23.623], [2.882, 0.702, 21.613], [6.77, 0.789, 17.862], [7.84, 6.067, 13.1], [0.449, 8.983, 12.183], [5.144, 0.394, 13.944], [1.341, 0.099, 12.647], [0.689, 7.791, 13.494], [9.228, 4.851, 13.153], [4.34, 9.494, 16.739], [8.031, 8.476, 15.065], [9.382, 9.578, 19.875], [7.604, 4.693, 15.372], [7.073, 7.641, 13.686], [1.892, 4.276, 13.204], [3.755, 9.031, 14.958], [8.034, 6.415, 17.347], [3.623, 7.809, 12.619], [6.478, 3.709, 10.972], [5.249, 2.458, 15.921], [9.044, 7.481, 16.204], [5.921, 4.412, 13.833]]}, "structure_after_r2SCAN": {"cell_angstrom": [10.5, 10.5, 29.0], "elements": "O O Si O O Si O O O O Si Si O Si O O Si Si Si O Si O O O Si Si O O O O Si Si O O O O Si O O O O O Si O Si Si O Si O O O O Si O O O O O O O O Si O Si Si Si O O Si O O O O O Hf O O O O O O Hf Hf Hf Hf O Hf Hf O O O O O O O Hf O Hf O O O O O O Hf O Hf Hf O O Hf O Hf O O O O O Hf Hf Hf O O Hf O O O Hf O O O Hf Hf O O Hf O O O O Hf Hf O O O O Ga Nd O O Ga Ga O O O Ga Ga O O O O O Ga Nd", "tags": "10011100110111100111001010010100011010000001010000110001011001111111010121122121211112211111222221211221122211222122111111112222111221221211222211111111111111111111", "positions_angstrom": [[8.159, 3.203, 13.12], [4.109, 6.675, 7.503], [1.584, 4.051, 8.026], [4.805, 7.744, 17.355], [10.498, 4.317, 11.926], [1.615, 1.39, 11.552], [2.352, 7.379, 5.75], [8.678, 5.124, 7.644], [4.32, 3.487, 10.182], [9.11, 3.631, 9.768], [1.629, 8.667, 6.471], [8.598, 1.668, 13.344], [0.702, 5.153, 14.159], [2.39, 8.332, 9.551], [5.598, 6.796, 14.172], [1.655, 8.47, 8.097], [7.398, 9.168, 8.559], [3.588, 6.514, 11.452], [7.983, 9.737, 11.651], [5.276, 1.002, 10.211], [3.836, 0.393, 6.328], [2.869, 3.189, 7.558], [3.622, 4.112, 14.146], [0.127, 3.354, 7.862], [8.201, 4.745, 16.624], [7.943, 5.652, 6.28], [7.91, 9.407, 5.459], [9.285, 8.959, 12.101], [6.96, 10.434, 7.639], [5.07, 5.725, 11.402], [5.672, 6.67, 7.923], [6.789, 10.482, 6.018], [5.194, 10.15, 5.778], [3.625, 9.385, 9.708], [2.48, 5.532, 11.952], [5.534, 3.272, 6.685], [1.298, 6.659, 14.607], [0.074, 8.82, 5.983], [6.182, 8.06, 8.619], [6.534, 6.389, 6.592], [7.602, 4.289, 5.407], [2.514, 9.981, 6.076], [3.943, 3.288, 6.329], [3.213, 6.968, 9.946], [9.007, 8.393, 6.185], [4.112, 7.52, 14.108], [3.984, 0.674, 7.934], [2.973, 6.073, 6.497], [8.116, 2.613, 7.31], [3.692, 1.853, 5.574], [2.718, 1.175, 10.388], [0.316, 1.958, 10.776], [9.042, 3.619, 8.158], [3.614, 4.779, 5.675], [7.008, 1.477, 5.374], [1.384, 4.178, 9.675], [8.846, 6.849, 5.632], [2.031, 2.442, 12.716], [2.921, 6.626, 14.765], [8.65, 8.45, 7.784], [5.913, 5.393, 8.891], [3.882, 0.449, 9.524], [6.756, 9.094, 12.566], [0.078, 3.563, 10.503], [5.356, 2.434, 10.974], [5.47, 4.665, 10.227], [1.195, 8.522, 10.558], [5.272, 2.274, 12.56], [7.038, 2.917, 6.144], [7.72, 9.63, 10.054], [1.665, 5.462, 7.248], [8.057, 0.828, 12.041], [0.842, 5.816, 23.344], [1.575, 3.982, 18.657], [3.411, 4.099, 19.207], [8.482, 7.557, 21.335], [5.762, 0.562, 21.53], [3.319, 1.055, 14.675], [8.527, 2.305, 23.29], [4.118, 3.572, 17.395], [0.837, 2.316, 23.349], [5.443, 7.524, 19.139], [0.545, 9.816, 17.84], [3.543, 2.838, 15.579], [8.13, 4.356, 19.332], [0.835, 9.319, 23.35], [7.235, 4.057, 22.917], [8.638, 7.542, 19.116], [9.568, 0.868, 17.501], [4.358, 0.521, 17.438], [7.091, 8.705, 19.038], [1.464, 2.443, 15.998], [8.482, 4.054, 21.332], [8.527, 9.302, 23.296], [5.762, 4.062, 21.527], [1.984, 7.567, 22.921], [0.512, 0.564, 21.533], [3.296, 0.228, 19.153], [3.232, 7.573, 21.334], [4.348, 2.256, 19.562], [9.339, 3.925, 17.481], [8.482, 0.554, 21.337], [5.762, 7.565, 21.529], [9.691, 2.369, 19.643], [1.306, 0.888, 14.555], [0.51, 7.566, 21.534], [4.646, 2.312, 21.816], [7.233, 7.557, 22.92], [7.105, 2.482, 19.362], [10.124, 1.613, 13.784], [1.982, 0.567, 22.924], [8.532, 5.801, 23.29], [9.898, 2.311, 21.818], [6.897, 4.105, 17.367], [6.086, 2.31, 23.344], [3.278, 9.318, 23.294], [2.298, 9.187, 18.366], [1.479, 1.064, 18.59], [0.433, 2.644, 17.834], [8.11, 10.162, 16.128], [5.79, 2.268, 17.715], [6.279, 9.693, 15.766], [9.606, 5.759, 19.706], [8.382, 0.842, 19.225], [3.233, 4.065, 21.331], [3.283, 5.817, 23.285], [3.28, 2.32, 23.293], [9.9, 5.811, 21.818], [0.704, 10.067, 15.833], [0.61, 6.909, 16.048], [7.064, 6.078, 19.404], [9.896, 9.314, 21.822], [7.231, 0.557, 22.921], [4.594, 9.304, 19.764], [6.089, 5.81, 23.341], [4.65, 5.814, 21.812], [7.816, 0.927, 14.592], [0.512, 4.061, 21.533], [4.392, 5.773, 19.654], [9.284, 8.697, 17.309], [1.987, 4.064, 22.919], [4.645, 9.314, 21.82], [6.085, 9.31, 23.348], [3.233, 0.571, 21.338], [7.111, 0.693, 17.617], [7.92, 5.987, 12.837], [0.574, 8.85, 12.173], [5.446, 0.383, 13.934], [1.398, 0.047, 12.506], [0.854, 7.79, 13.58], [9.29, 4.776, 13.279], [4.658, 9.334, 16.565], [8.349, 8.322, 14.87], [9.759, 9.437, 19.622], [8.264, 4.767, 15.048], [7.277, 7.562, 13.541], [1.973, 4.246, 13.048], [4.06, 8.995, 14.781], [8.4, 6.295, 17.16], [3.813, 7.74, 12.502], [6.572, 3.6, 10.828], [5.539, 2.377, 15.562], [9.393, 7.366, 15.999], [6.119, 4.372, 13.598]]}, "notes_on_the_results": {"known_limit": "Where our DFT code holds a lanthanide's 4f shell in the core, it uses pslibrary's PAW files with an added f projector. That projector was set by agreement with VASP, so a repeat in VASP isn't wholly independent. "}, "run_times": ["melt and quench of 2 cells with the learned potential PET-MAD, 64 runs (164 atoms): 2,640 to 5,559 s each on 4 vCPUs (AMD EPYC, Intel Xeon).", "r²SCAN relaxation in our DFT code, 128 runs (164 atoms): 117 to 1,167 s each on 16 vCPUs (AMD EPYC, Intel Xeon).", "HSE06 single point in our DFT code, 4 runs (164 atoms): 481 to 775 s each on 16 vCPUs (AMD EPYC, Intel Xeon)."]}